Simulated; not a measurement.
{"formula": "C10H24AlN3", "space_group": "P-1", "property": "band gap", "method": {"name": "HSE06, without phonons or spin–orbit coupling, but for the values that name the coupling", "program": "dft", "known_error": "In our tests on crystals of molecules or rare-gas atoms, HSE06's gap was 2 to 4.6 eV narrower than our G₀W₀'s and 3.8 narrower than one measured band gap, though 0.3 above one edge of absorption."}, "structure": {"cell": {"a": 8.062, "b": 8.855, "c": 9.568, "alpha": 101.24, "beta": 106.2, "gamma": 109.11}, "sites": [["N", "2i", 0.0099, 0.3597, 0.2856], ["N", "2i", 0.0769, 0.863, 0.6008], ["N", "2i", 0.2591, 0.3325, 0.4736], ["H", "2i", 0.0173, 0.6741, 0.9478], ["H", "2i", 0.0559, 0.5363, 0.169], ["H", "2i", 0.0612, 0.6366, 0.4568], ["H", "2i", 0.0706, 0.1467, 0.8616], ["H", "2i", 0.1029, 0.8108, 0.3853], ["H", "2i", 0.1018, 0.9014, 0.8301], ["H", "2i", 0.1435, 0.0788, 0.3723], ["H", "2i", 0.1826, 0.6087, 0.8929], ["H", "2i", 0.1751, 0.3357, 0.8305], ["H", "2i", 0.2157, 0.2802, 0.2427], ["H", "2i", 0.2107, 0.5138, 0.6265], ["H", "2i", 0.2625, 0.8232, 0.7804], ["H", "2i", 0.2857, 0.8075, 0.5372], ["H", "2i", 0.2493, 0.8939, 0.1944], ["H", "2i", 0.2986, 0.4983, 0.3467], ["H", "2i", 0.3614, 0.359, 0.0922], ["H", "2i", 0.3832, 0.4429, 0.7122], ["H", "2i", 0.3875, 0.1716, 0.026], ["H", "2i", 0.4108, 0.9204, 0.1006], ["H", "2i", 0.4325, 0.5815, 0.6053], ["H", "2i", 0.4211, 0.7154, 0.2557], ["H", "2i", 0.4595, 0.076, 0.2697], ["H", "2i", 0.5012, 0.3519, 0.9814], ["H", "2i", 0.5091, 0.1217, 0.5777], ["Al", "2i", 0.2321, 0.1121, 0.6603], ["C", "2i", 0.036, 0.595, 0.854], ["C", "2i", 0.1165, 0.8119, 0.7412], ["C", "2i", 0.1341, 0.7727, 0.4879], ["C", "2i", 0.1333, 0.1678, 0.4644], ["C", "2i", 0.198, 0.2238, 0.8462], ["C", "2i", 0.2041, 0.3709, 0.3333], ["C", "2i", 0.3215, 0.4741, 0.6108], ["C", "2i", 0.3703, 0.2794, 0.9941], ["C", "2i", 0.4005, 0.9396, 0.2139], ["C", "2i", 0.4985, 0.1474, 0.6912]], "relaxed_in": "r²SCAN+rVV10", "starting_structure": "a measured one from the Crystallography Open Database"}, "values": {"band_gap_eV": 5.59, "gap_type": "direct", "valence_top_at": "Γ", "conduction_bottom_at": "Γ", "least_direct_gap_eV": 5.59, "band_gap_with_spin_orbit_eV": 5.59}, "ground_state": {"method": "r²SCAN+rVV10", "program": "dft", "energy_above_hull_meV_per_atom": 193, "band_gap_eV": 4.55, "magnetic_order": "none"}, "notes_on_the_results": {"notes": ["Spin–orbit coupling doesn't change the gap in r²SCAN on this structure, and so is taken not to change HSE06's.", "The remaining notes are on the crystal's structure and ground state.", "Its volume ends 5% smaller than in the measured structure from which it began. The calculation leaves out thermal and zero-point expansion."]}, "run_times": {"this_property": ["HSE06 single point with band energies (76 atoms, 12 k-points, bands at 6 k-points): 34 s on 16 vCPUs (Intel Xeon).", "r²SCAN single point, 2 runs (76 atoms): 8 s (18 k-points) and 25 s (80 k-points) on 16 vCPUs (AMD EPYC).", "r²SCAN single point with band energies, 2 runs (76 atoms, 18 k-points): 9 s (bands at 8 k-points) and 23 s (bands at 76 k-points) on 16 vCPUs (AMD EPYC).", "r²SCAN+SOC single point with band energies (76 atoms, 18 k-points, with a search for the band edges over many further k-points): 30 s on 16 vCPUs (AMD EPYC).", "Together these used 34 vCPU-minutes.", "Of these, the runs added for a study of the band edges with spin–orbit coupling (methods run: r²SCAN, r²SCAN+SOC) used 25 vCPU-minutes.", "A calculation may also rest on runs that weren't added for it."]}}